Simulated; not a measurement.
{"material": "amorphous Sb₃₇Ge₃₁Te₂₇Se₅", "family": "selector and phase-change alloys", "design": {"base": "Sb", "second": "Te", "second_percent": 27, "third": "Ge", "third_percent": 31, "fourth": "Se", "fourth_percent": 5}, "nominal_atomic_percent": {"Ge": 31.0, "Sb": 37.0, "Se": 5.0, "Te": 27.0}, "method": "One cell of this glass, which learned potentials quenched from the melt and DFT then relaxed. One cell's values scatter about the glass's. The melts were cooled under a load, which was chosen to bring six trial glasses near their measured densities. So fast a quench leaves more disorder than a real glass has, and the composition may really crystallise or unmix. VASP then calculated the cells in r²SCAN+rVV10 at one k-point, without spin. A cell counts as relaxed if no force is over 0.15 eV/Å. A learned potential proposes how the ions follow a strain or a field, and directions in which it slides are pinned. That can leave one cell's modulus a fifth too high. The moduli are Voigt's averages, an upper bound. Neighbours are counted within 0.4 Å of the sum of their covalent radii but not across four-membered rings, and their means are over the atoms. The mean bond length averages each kind of bond's median. The formation energy is from the elements' crystals and molecules, whose runs had their own cutoff and k-meshes, with no correction. The electrons' responses are plain r²SCAN's. The spectrum is of independent electrons on a finer mesh, with the empty bands raised by HSE06's shift. Tauc's line is fitted where α is 100,000 to 400,000 per cm. The index is at 1550 nm, from that spectrum alone. The index leaves out the defects' absorption, below the Tauc gap or under 0.25 eV in r²SCAN. A nearly gapless cell's index can be a fifth from the others'.", "check_against_measurements": {"summary": "Against measurements on chalcogenide films and glasses, this method's mean error, and its root-mean-square error in a change, were: density 3% low and 4% (32 cases, and 1 with no value); Young's modulus 14% low and 20% (32 cases); index 7% high and 11% (18 cases); dielectric constant κ 4% high and 24% (8 cases, and 2 with no value); Tauc gap 22% low and 29% (27 cases). Over amorphous materials of all sorts, they were 1% high and 2% for 50 bond lengths, and 1% high and 13% for 53 coordination numbers. Between like materials the Tauc gap did no better than predicting no change. There were too few cases to judge dielectric constant κ. No formation energy or thermal conductivity was compared.", "properties": {"density": {"bar": "met", "least_change_taken_as_resolved": "10%"}, "Young's modulus": {"bar": "missed, with an error in a change of 20%, against a bar of 13% and 44% for predicting no change", "least_change_taken_as_resolved": "22%"}, "refractive index": {"bar": "missed, with an error in a change of 11%, against a bar of 3.5% and 22% for predicting no change", "least_change_taken_as_resolved": "13%"}, "mean bond length": {"bar": "missed, with an error in a change of 2.7% among films, against a bar of 2% and 22% for predicting no change", "least_change_taken_as_resolved": "4%"}, "mean coordination number": {"bar": "missed, with an error in a change of 13% (15% among films), against a bar of 10% and 69% for predicting no change", "least_change_taken_as_resolved": "17%"}}, "failed": {"Tauc gap, between like materials": "an error in a change of 29%, against a bar of 9% and 24% for predicting no change"}}, "atoms_in_the_cell": {"Ge": 30, "Sb": 36, "Se": 5, "Te": 26}, "density_g_per_cm3": 5.826, "youngs_modulus_gpa": 36.827, "mean_coordination": 3.134, "mean_bond_length_angstrom": 2.755, "formation_energy_ev_per_atom": 0.075, "refractive_index": 5.581, "bulk_modulus_gpa": 26.053, "shear_modulus_gpa": 14.563, "hse06_gap_between_levels_at_gamma_ev": 0.527, "failures": ["It gave no response to a field. Its gap in r²SCAN is under 0.25 eV, which is too narrow for a finite field."], "structure_from_the_learned_potential": {"cubic_cell_side_angstrom": 14.312, "positions_angstrom": {"Ge": [[12.153, 8.522, 10.788], [2.725, 11.664, 6.011], [6.748, 8.535, 5.723], [11.742, 11.522, 3.238], [2.129, 2.239, 0.136], [0.667, 3.708, 5.937], [3.288, 9.544, 13.974], [4.305, 10.299, 11.847], [4.346, 2.097, 5.902], [12.709, 3.859, 13.889], [0.392, 2.092, 1.98], [6.85, 10.057, 12.257], [0.976, 12.312, 4.469], [7.338, 10.891, 2.106], [4.53, 1.232, 3.578], [3.098, 12.28, 8.331], [9.717, 12.543, 13.195], [6.448, 10.897, 6.454], [3.263, 11.042, 1.586], [12.798, 0.593, 12.889], [8.123, 12.807, 3.499], [5.112, 10.614, 3.081], [2.652, 9.202, 5.765], [3.984, 5.47, 13.455], [2.489, 9.315, 10.356], [1.283, 7.206, 4.933], [8.071, 12.928, 9.524], [10.397, 7.57, 7.606], [0.033, 4.07, 3.489], [10.484, 8.514, 12.707]], "Sb": [[5.66, 0.643, 7.755], [0.826, 4.508, 10.677], [2.303, 5.585, 6.982], [3.07, 13.588, 0.804], [12.674, 3.873, 7.307], [6.705, 2.587, 9.657], [0.498, 7.7, 11.347], [10.664, 3.218, 1.603], [1.816, 1.337, 6.36], [5.759, 3.634, 0.092], [3.057, 0.533, 9.059], [1.161, 6.207, 2.273], [8.231, 6.1, 10.704], [8.38, 2.8, 3.612], [8.875, 8.766, 1.936], [12.506, 0.743, 1.27], [1.404, 12.751, 12.924], [1.294, 4.692, 13.674], [7.906, 7.702, 13.089], [9.37, 1.022, 6.568], [5.621, 0.002, 13.377], [9.269, 5.523, 0.628], [5.491, 11.049, 8.903], [9.312, 3.193, 8.414], [6.512, 6.499, 7.487], [4.959, 12.481, 4.929], [1.918, 0.235, 3.303], [8.92, 11.686, 5.846], [11.805, 4.944, 3.588], [9.308, 8.957, 4.858], [12.771, 7.313, 2.118], [6.901, 0.686, 2.326], [3.401, 4.148, 9.56], [3.936, 12.934, 11.524], [14.01, 9.686, 7.205], [13.825, 2.23, 9.445]], "Se": [[0.797, 0.919, 12.278], [8.891, 11.175, 11.211], [6.63, 11.563, 14.204], [1.271, 11.273, 9.555], [10.268, 13.476, 2.742]], "Te": [[3.671, 3.405, 2.202], [4.243, 2.254, 12.235], [1.214, 10.127, 2.99], [7.878, 0.576, 11.382], [8.87, 5.265, 6.464], [10.775, 10.317, 0.328], [4.746, 7.564, 0.525], [0.001, 6.958, 8.442], [3.902, 8.585, 8.181], [8.144, 8.588, 8.819], [13.0, 12.369, 5.634], [11.638, 10.145, 8.722], [8.439, 3.911, 12.749], [13.602, 12.498, 1.491], [11.745, 2.651, 11.58], [12.235, 6.514, 13.588], [4.631, 6.251, 11.019], [11.879, 1.769, 5.537], [10.477, 14.003, 8.824], [11.104, 6.171, 9.996], [7.123, 5.141, 2.512], [4.63, 8.237, 4.108], [4.756, 4.655, 5.551], [13.007, 7.845, 5.201], [0.73, 9.243, 13.803], [12.073, 12.662, 11.822]]}}, "structure_relaxed_by_dft": {"cubic_cell_side_angstrom": 14.307, "positions_angstrom": {"Ge": [[12.08, 8.435, 10.905], [2.7, 11.649, 6.011], [6.709, 8.492, 5.733], [11.639, 11.698, 3.178], [2.18, 2.086, 0.074], [0.634, 3.616, 5.792], [3.034, 9.478, 13.93], [4.27, 9.955, 11.83], [4.326, 2.096, 6.017], [12.808, 3.672, 13.73], [0.322, 2.021, 1.82], [6.93, 10.18, 12.056], [0.92, 12.326, 4.487], [7.364, 11.04, 2.137], [4.523, 1.221, 3.617], [3.12, 12.187, 8.361], [9.941, 12.61, 13.027], [6.452, 10.861, 6.481], [3.151, 11.05, 1.525], [13.013, 0.53, 12.647], [8.066, 12.979, 3.61], [5.072, 10.713, 2.991], [2.625, 9.162, 5.706], [4.011, 5.333, 13.534], [2.333, 9.237, 10.334], [1.085, 7.254, 4.88], [7.942, 12.959, 9.602], [10.421, 7.507, 7.863], [14.286, 3.971, 3.384], [10.206, 9.051, 12.54]], "Sb": [[5.84, 0.825, 7.941], [1.238, 4.431, 10.458], [2.048, 5.614, 6.879], [3.159, 13.628, 0.896], [12.613, 3.829, 7.192], [6.694, 2.976, 9.664], [0.406, 7.511, 11.349], [10.327, 3.249, 2.226], [1.819, 1.307, 6.444], [5.921, 3.62, 0.277], [3.365, 0.353, 9.409], [1.166, 6.139, 2.306], [8.051, 5.997, 10.955], [7.927, 3.176, 3.851], [8.634, 8.715, 2.032], [12.334, 0.871, 0.942], [1.655, 12.714, 12.895], [1.225, 4.407, 13.387], [7.877, 7.852, 13.153], [9.225, 1.173, 6.368], [5.889, 14.255, 13.408], [9.385, 5.639, 0.882], [5.371, 10.785, 8.908], [9.321, 3.307, 8.253], [6.469, 6.312, 7.388], [4.968, 12.489, 4.965], [1.83, 0.283, 3.346], [8.956, 11.626, 5.85], [11.861, 5.037, 3.847], [9.283, 8.885, 4.884], [12.756, 7.163, 1.961], [6.908, 0.933, 2.27], [3.987, 4.342, 9.324], [4.257, 12.732, 11.544], [13.985, 9.667, 7.255], [14.008, 2.253, 9.255]], "Se": [[1.053, 0.827, 12.111], [9.315, 11.019, 11.142], [7.048, 11.626, 14.108], [1.219, 11.285, 9.6], [10.251, 13.734, 2.941]], "Te": [[3.589, 3.346, 2.17], [4.61, 2.267, 12.158], [1.09, 10.197, 2.939], [8.212, 0.309, 11.658], [8.961, 5.397, 6.295], [10.848, 10.058, 0.577], [4.481, 7.534, 0.607], [14.072, 6.904, 8.398], [3.804, 8.383, 8.153], [8.06, 8.416, 8.917], [12.932, 12.298, 5.675], [11.598, 10.114, 8.784], [8.613, 3.92, 13.039], [13.5, 12.636, 1.411], [11.954, 2.62, 11.352], [12.01, 6.201, 13.648], [4.697, 6.372, 11.177], [11.856, 1.688, 5.479], [10.221, 14.058, 8.676], [10.965, 6.062, 10.23], [6.9, 5.537, 2.554], [4.663, 8.303, 4.023], [4.651, 4.666, 5.446], [12.893, 8.186, 5.069], [0.452, 9.165, 13.74], [12.215, 12.719, 11.461]]}}, "run_times": ["melt and quench on a learned NEP in LAMMPS, and an anneal on PET-MAD-S 1.6, 6 runs (97 to 103 atoms): 904 to 1,004 s each on 4 vCPUs (AMD EPYC).", "r²SCAN+rVV10 relaxation in VASP, 6 runs (97 to 103 atoms): 517 to 1,790 s each on 16 vCPUs (AMD EPYC, Intel Xeon).", "a step, with no result, 4 runs: 65 to 156 s each on 16 vCPUs (AMD EPYC, Intel Xeon).", "r²SCAN+rVV10 elastic constants in VASP, 6 runs (97 to 103 atoms): 533 to 1,648 s each on 16 vCPUs (AMD EPYC, Intel Xeon).", "HSE06 levels in VASP, 4 runs (97 to 103 atoms): 169 to 218 s each on 16 vCPUs (AMD EPYC, Intel Xeon).", "r²SCAN optical spectrum in VASP, 4 runs (97 to 103 atoms): 488 to 692 s each on 16 vCPUs (AMD EPYC, Intel Xeon)."]}